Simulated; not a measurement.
{"formula": "Y2BiPaO8", "space_group": "P2/m", "property": "Bader charges", "method": {"name": "r²SCAN, with Bader's analysis of the density", "program": "our DFT code", "known_error": "In our tests on over 100 crystals, our DFT code's and VASP's mean charges of an element differed by 0.01 e in the median, and by about 0.3 e at most, in perchlorates, where our DFT code's match a calculation with all the electrons."}, "notes": ["Sites are numbered by element in the order of the structure's list, and are given only where an element's atoms differ by 0.05 e or more.", "A Bader charge is not an oxidation state: in a salt it's usually smaller, and in an alloy it also counts how the atoms share the space.", "Our own script averages the atoms' charges, and gives any maximum of the density on a bond between two like atoms of a non-metal or metalloid to those atoms.", "The values leave out spin–orbit coupling.", "The remaining notes are on the crystal's structure and ground state.", "Few compounds of Pa have been made, so a missing competing phase is likelier than usual.", "Where empty 5f levels set the gap, that in r²SCAN can be far narrower than a hybrid functional's, and we haven't tested it against measurement."], "structure": {"cell": {"a": 5.384, "b": 3.708, "c": 7.822, "beta": 94.84}, "sites": [["Y", "2m", 0.497, 0, 0.2517], ["Bi", "1b", 0, 0.5, 0], ["Pa", "1f", 0, 0.5, 0.5], ["O", "2m", 0.2399, 0, 0.4814], ["O", "2m", 0.238, 0, 0.9786], ["O", "2n", 0.216, 0.5, 0.2321], ["O", "2n", 0.2677, 0.5, 0.7244]], "relaxed_in": "r²SCAN", "starting_structure": "a calculated one from the Alexandria database"}, "values": {"mean_charges_e": {"Y": 2.27, "Bi": 2.52, "Pa": 2.98, "O": -1.26}, "charges_of_unlike_sites_e": {"O1": -1.3, "O2": -1.21, "O3": -1.21, "O4": -1.31}, "mean_basin_volumes_Å3": {"Y": 11.9, "Bi": 13.4, "Pa": 14.9, "O": 12.9}}, "ground_state": {"method": "r²SCAN", "program": "our DFT code", "energy_above_hull_meV_per_atom": 77, "magnetic_order": "none"}, "run_times": {"this_property": ["Our DFT code, r²SCAN single point with Bader charges (12 atoms, 252 k-points): 32 s on 4 vCPUs (Intel Xeon)."]}}